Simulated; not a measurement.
{"formula": "Li4Ho3TmS8", "space_group": "R-3m", "property": "effective masses", "method": {"name": "r²SCAN without spin–orbit coupling or phonons, as the bare bands' conductivity masses, averaged over each edge's carriers at 300 K", "program": "Our DFT code and BoltzTraP2 26.3.1", "known_error": "We have no test with 4f electrons in the core, and in our tests against HSE06 with spin–orbit coupling, r²SCAN's mean masses were 8% off for the electrons of 12 semiconductors and 13% off for the holes of nine, which were mostly too light."}, "notes": ["A carrier's mass is the harmonic mean over directions.", "The distance to the next band is the least at one k-point, among the states within 0.1 eV of the edge.", "Real 4f levels, which are left out, can lie within the gap, and then take the place of a band edge.", "The calculated cell is nearly 4 copies of a smaller one. That folds the bands, so the next band can be the same one, brought from another wavevector.", "The remaining notes are on the crystal's structure and ground state.", "Ho and Tm are calculated as trivalent, with their 4f electrons held in the core, so those moments and levels are left out. Their PAW files are pslibrary's, regenerated with an added f projector that was set by agreement with VASP.", "Tm's empty 4f level may really lie below the conduction band, and narrow the gap.", "The gap in r²SCAN is usually too narrow, unless a real 4f level lies inside it."], "structure": {"cell": {"a": 7.748, "c": 18.477}, "sites": [["Li", "3a", 0, 0, 0], ["Li", "9e", 0.5, 0, 0], ["Ho", "9d", 0.5, 0, 0.5], ["Tm", "3b", 0, 0, 0.5], ["S", "6c", 0, 0, 0.2496], ["S", "18h", 0.1656, 0.8344, 0.5826]], "relaxed_in": "r²SCAN", "starting_structure": "a calculated one from the Alexandria database"}, "values": {"electron_mass_mₑ": 0.51, "electron_masses_by_direction_mₑ": {"in the ab plane": 0.48, "along c": 0.6}, "electron_density_of_states_mass_mₑ": 0.94, "effective_density_of_conduction_states_at_300_K_per_cm3": 2.3e+19, "distance_to_the_next_conduction_band_eV": 0.01, "hole_mass_mₑ": 0.96, "hole_masses_by_direction_mₑ": {"in the ab plane": 2.1, "along c": 0.45}, "hole_density_of_states_mass_mₑ": 2.8, "effective_density_of_valence_states_at_300_K_per_cm3": 1.2e+20, "distance_to_the_next_valence_band_eV": 0.04}, "ground_state": {"method": "r²SCAN", "program": "our DFT code", "energy_above_hull_meV_per_atom": 0, "magnetic_order_without_4f_moments": "none"}, "run_times": {"this_property": ["Our DFT code, r²SCAN single point with band energies, 2 runs (16 atoms, 3×3×3 k-mesh): 8 s (bands at 1 k-point) and 15 s (bands at 31 k-points) on 4 vCPUs (Intel Xeon).", "Our DFT code, r²SCAN single point with band energies, 4 runs (16 atoms, 3×3×3 k-mesh): from 8 s (bands at 126 k-points) to 21 s (bands at 320 k-points) on 16 vCPUs (Intel Xeon), summing to 66 s.", "BoltzTraP2, band interpolation and Boltzmann transport (16 atoms, 6 bands, 244 irreducible k-points): 5 s on 4 vCPUs (Intel Xeon).", "Together these used 19 vCPU-minutes."]}}